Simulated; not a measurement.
{"formula": "Sr2NCl", "space_group": "R-3m", "property": "Seebeck coefficient against doping and temperature", "of": {"carriers": "holes"}, "method": {"name": "Boltzmann equation at a constant relaxation time, on r²SCAN's bands with spin–orbit coupling", "program": "The DFT code and BoltzTraP2 26.3.1", "known_error": "In our only tests with gaps over 1 eV in r²SCAN, on three oxides and TiCoSb, whose gaps reach 2.2 eV, it fell short of all 14 measured coefficients, typically by a third."}, "notes": ["BoltzTraP2 interpolated the bands from 139 k-points that symmetry leaves distinct, and misses further points near the edges by about 1 meV.", "Each mass is that of one parabolic band with as many holes and the same conductivity or Seebeck coefficient.", "The values without an axis are for grains of all orientations side by side.", "While one sign of carrier conducts, the coefficient depends on how the relaxation time changes with energy, and not on its length. The second set of values has scattering in proportion to the density of states, which in doped crystals missed measurements by more, nearly always falling short, and sometimes had the wrong sign.", "Doping only moves the Fermi level in the static crystal's bands, which is crude at 10²¹ per cm³. Phonon drag and polarons are left out, and whether the crystal can be so doped or so heated isn't calculated.", "The remaining notes are on the crystal's structure and ground state.", "The gap in r²SCAN is typically 20 to 30% too narrow, by our tests."], "caution": "Some of these results are doubtful; see the notes after them.", "structure": {"cell": {"a": 3.889, "c": 21.106}, "sites": [["Sr", "6c", 0, 0, 0.2698], ["N", "3a", 0, 0, 0], ["Cl", "3b", 0, 0, 0.5]], "relaxed_in": "r²SCAN", "starting_structure": "a measured one from the Crystallography Open Database"}, "values": {"net_doping_per_cm3": [1e+18, 1e+19, 1e+20, 1e+21], "seebeck_coefficient_microvolt_per_K": {"300 K": [856, 658, 461, 272], "600 K": [943, 745, 547, 350], "900 K": [965, 766, 568, 369]}, "seebeck_coefficient_with_scattering_by_density_of_states_microvolt_per_K": {"300 K": [768, 570, 374, 199], "600 K": [945, 747, 549, 358], "900 K": [987, 789, 591, 393]}, "seebeck_coefficient_by_axis_microvolt_per_K": {"a": {"300 K": [865, 667, 470, 282], "600 K": [950, 752, 554, 356], "900 K": [968, 770, 572, 373]}, "c": {"300 K": [797, 598, 400, 205], "600 K": [859, 661, 462, 264], "900 K": [896, 699, 501, 303]}}, "conductivity_over_relaxation_time_1e18_per_ohm_m_s": {"300 K": [0.0021, 0.021, 0.21, 2.0], "600 K": [0.0018, 0.018, 0.18, 1.8], "900 K": [0.0018, 0.018, 0.18, 1.8]}, "conductivity_over_relaxation_time_by_axis_1e18_per_ohm_m_s": {"a": {"300 K": [0.0028, 0.028, 0.27, 2.6], "600 K": [0.0025, 0.025, 0.25, 2.5], "900 K": [0.0026, 0.026, 0.26, 2.6]}, "c": {"300 K": [0.00089, 0.0089, 0.087, 0.77], "600 K": [0.0004, 0.004, 0.04, 0.38], "900 K": [0.00028, 0.0028, 0.028, 0.27]}}, "fermi_level_below_the_valence_band_top_eV": {"300 K": [-0.19, -0.13, -0.07, -0.01], "600 K": [-0.45, -0.33, -0.21, -0.09], "900 K": [-0.71, -0.53, -0.35, -0.17]}, "conductivity_mass_in_electron_masses": {"300 K": [13, 13, 13, 14], "600 K": [16, 16, 16, 16], "900 K": [16, 16, 16, 16]}, "seebeck_mass_in_electron_masses": {"300 K": [17, 17, 17, 18], "600 K": [16, 16, 16, 16], "900 K": [13, 13, 13, 13]}, "highest_power_factor_over_relaxation_time_1e10_W_per_m_K2_s": {"300 K": 15, "600 K": 22, "900 K": 24}, "doping_at_that_power_factor_per_cm3": {"300 K": 1e+21, "600 K": 1e+21, "900 K": 1e+21}, "seebeck_coefficient_at_that_power_factor_microvolt_per_K": {"300 K": 272, "600 K": 350, "900 K": 369}, "gap_of_these_bands_eV": 2.2}, "ground_state": {"method": "r²SCAN", "program": "dft", "energy_above_hull_meV_per_atom": 0, "magnetic_order": "none"}, "notes_on_the_results": {"notes": ["The holes are so heavy that they may hop rather than move in bands, which the calculation assumes.", "The bands have a gap of 2.20 eV, against a gap of 2.21 eV without spin–orbit coupling.", "Within 0.3 eV of their top, the valence bands have maxima at the zone-boundary point k = (0, 0.5, 1) (3 valleys), at the zone-boundary point k = (0, 0.5, 1) (3 valleys, 0.05 eV lower) and at Γ (one valley, 0.20 eV lower). Here k is in the reciprocal axes of the conventional cell. Valleys with a barrier of under 15 meV between them count as one.", "The highest power factor is sought among the dopings of 10¹⁷ to 10²¹ per cm³ that give the coefficient the carriers' own sign, and leave the Fermi level within 0.5 eV of the gap. At 300, 600 and 900 K it is still rising at one of those limits."]}, "run_times": {"this_property": ["r²SCAN+SOC single point with band energies, 3 runs (4 atoms, 108 k-points): from 12 s (bands at 58 k-points) to 13 s (bands at 39 k-points) on 4 vCPUs (AMD EPYC), summing to 38 s.", "BoltzTraP2, band interpolation and Boltzmann transport (4 atoms, 4 bands, 139 irreducible k-points): 5 s on 4 vCPUs (AMD EPYC).", "BoltzTraP2, band interpolation and search for valleys (4 atoms, 4 bands, 139 irreducible k-points): 3 s on 4 vCPUs (AMD EPYC).", "Together these used 3.1 vCPU-minutes."]}}